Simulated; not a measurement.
{"formula": "Ta2Te3Se", "space_group": "P-6m2", "property": "magnetic moments under pressure", "method": {"name": "r²SCAN+rVV10, from cells of slightly less and more volume with the shape and atoms relaxed, at 0 K", "program": "dft", "known_error": "In our tests of r²SCAN on three strongly magnetic metals, the net moment's fall with pressure was within 12% of the measured one in two of them, but three times too small in YFe₂, and in 29 crystals whose d ln m/d ln V was 1 or more, another meta-GGA found no magnetic order in half, and typically differed by a factor of two in the rest."}, "notes": ["Its molecules, chains or layers are only weakly bound to one another, so the modulus, and any slope per GPa, is rough.", "The values leave out spin–orbit coupling.", "The remaining notes are on the crystal's structure and ground state.", "The magnetic orders were compared without spin–orbit coupling, which is strong on Ta, and can change which is lowest.", "r²SCAN+rVV10 can give a metal moments that are too large, or that the real one lacks, and can choose the wrong order."], "caution": "The crystal's structure or ground state is in some doubt; see the notes after the results.", "values": {"log_moment_slope_with_log_volume": 1.11, "hydrostatic_bulk_modulus_GPa": 33.7}, "structure": {"cell": {"a": 3.621, "c": 27.703}, "sites": [["Ta", "1a", 0, 0, 0], ["Ta", "1b", 0, 0, 0.5], ["Ta", "2h", "1/3", "2/3", 0.2435], ["Te", "2g", 0, 0, 0.177], ["Te", "2g", 0, 0, 0.3101], ["Te", "2h", "1/3", "2/3", 0.4335], ["Se", "2h", "1/3", "2/3", 0.0583]], "relaxed_in": "r²SCAN+rVV10", "starting_structure": "a calculated one from the Alexandria database"}, "ground_state": {"method": "r²SCAN+rVV10", "program": "dft", "energy_above_hull_meV_per_atom": 38, "magnetic_order": "ferromagnetic", "kind_of_order_is_decided_in_this_method": false}, "notes_on_the_results": {"notes": ["With 2% less and more volume (steps of 0.02 in ln V), and the shape and atoms relaxed, in the same magnetic order, the pressure changes by +0.75 and −0.60 GPa, which is a bulk modulus of 33.7 GPa. Each 1% of volume changes a by 0.17% and c by 0.66%.", "The integral of the spin density's size, which is 0.27 μB per atom, changes by −1.92% when squeezed and by +2.52% when stretched, so d ln m/d ln V is 1.11. The net moment changes by −0.024 and +0.033 μB per formula unit.", "The remaining notes are on the crystal's structure and ground state.", "The crystal's relaxation began in space group P3m1 with 12 atoms in the primitive cell, and ended within 0.03 Å of the higher symmetry of space group P-6m2.", "The magnetic order is undecided, since the lowest states are too close to rank with confidence.", "The Ta ions lie on a symmetry axis and, by a rough count from the net moment, may have their d level partly filled, and no run started from a Jahn–Teller distortion that alternates from ion to ion. So r²SCAN+rVV10 could have missed a gap that needs such a distortion, or an order of the orbitals or charges.", "Spin–orbit coupling takes the ground state's density of states at the Fermi level from 0.43 to 0.63 per eV per atom. So large a change may come from a sharp peak, and is then unreliable."]}, "run_times": {"this_property": ["r²SCAN+rVV10 relaxation in a fixed cell, 7 runs (12 atoms, 392 k-points, spin-polarised): from 40 s (1 step) to 91 s (3 steps) on 16 vCPUs, summing to 6.3 min."]}}